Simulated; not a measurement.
{"formula": "CsNO2", "space_group": "P3_121", "property": "point defect", "of": {"defect": "O vacancy"}, "method": {"name": "HSE06 supercell at one k-point, with the atoms held where r²SCAN left them after a search in PBEsol, and corrected for its size", "program": "VASP 6.6.1, with our DFT code for the band gap and the permittivities, and pydefect 0.10.1 for the correction", "known_error": "Seven anion vacancies' levels were 0.5 eV from measured ones on average."}, "notes": ["Charges from +2 to −2 were calculated, in a supercell of 48 atoms whose images lie 9.9 Å apart. There, at one mean-value k-point, away from Γ, VASP relaxed eleven defect structures with PBEsol, and then, with r²SCAN, the best at each charge that the defect held. A relaxation stops, often at its first step in the second functional, once it is predicted to gain under 4 meV more in the first or 8 meV in the second, and that gain is counted. One that runs out of steps may have up to 50 meV left. The size correction (after Kumagai and Oba) uses a static permittivity of 6.1 to 6.8 by axis.", "Each charge's spin was chosen at a k-point that splits degenerate levels, and in PBEsol unless another came close there, so a higher one may be the true one. Only the nearest neighbours are listed, so longer bonds may be left out.", "The remaining notes are on the crystal's structure and ground state.", "The gap in r²SCAN is typically 20 to 30% too narrow, by our tests."], "caution": "Some of these results are doubtful; see the notes after them.", "values": {"host_band_gap_eV": 4.29, "stable_charges": [1, 0], "transition_levels": [{"charges": "+1/0", "above_valence_band_eV": 1.69, "below_conduction_band_eV": 2.61}]}, "structure": {"cell": {"a": 5.934, "c": 7.889}, "sites": [["Cs", "3a", 0.303, 0, "1/3"], ["N", "3b", 0.3166, 0, "5/6"], ["O", "6c", 0.1087, 0.4847, 0.0524]], "relaxed_in": "r²SCAN", "starting_structure": "a calculated one from the Materials Project"}, "ground_state": {"method": "r²SCAN", "program": "our DFT code", "energy_above_hull_meV_per_atom": 0, "magnetic_order": "none"}, "notes_on_the_results": {"notes": ["VASP then ran HSE06 on three of the defect's structures and on the perfect cell, with the atoms held. Those are the states that were stable in r²SCAN or might become so, and the hybrid hasn't tested any other charge. The valence-band top is the perfect cell's highest level, moved by r²SCAN's step from its k-point to the true top, and the gap of 4.3 eV is HSE06's by our DFT code.", "As the Fermi level rises through the gap, the defect's charge goes from +1 to 0. (+1/0) lies 1.69 eV above the valence-band top and 2.61 eV below the conduction-band bottom. No negative state was found to be stable in the gap.", "Counting from the valence-band top, the study from r²SCAN's energies, in the same gap, has (+1/0) at 1.65 eV.", "At a charge of +1, with one unpaired electron and 97% of the atoms' spin on one N and one O, one N atom nearby moves 1.0 Å, and then has 1 O at 1.18 Å. At a charge of 0, with two unpaired electrons and 98% of the atoms' spin on one N and one O, its nearest N (at first 1.26 Å away) moves about 0.3 Å inwards.", "At a charge of +1, HSE06 leaves a force of 1.4 eV/Å, net of any in the perfect cell, on an atom, so that state might gain up to some tenths of an eV by relaxing.", "HSE06 often makes so wide a gap too narrow, by a few tenths of an eV or, in the widest, by over 2 eV, so levels may lie further from one edge or both than is given, and one just inside the true gap may be missed."]}, "run_times": {"this_property": ["Our DFT code, r²SCAN single point (12 atoms, 36 k-points): 9 s on 4 vCPUs (Intel Xeon).", "Our DFT code, HSE06 single point with band energies (12 atoms, 36 k-points, bands at 3 k-points): 27 s on 16 vCPUs (AMD EPYC).", "Our DFT code, r²SCAN single point with band energies (12 atoms, 100 k-points, bands at 4 k-points): 20 s on 4 vCPUs (Intel Xeon).", "Our DFT code, r²SCAN DFPT Γ-point phonons, permittivity and Born charges with their ground state (12 atoms, 100 k-points, further k-points of its own for the field's response): 17 s on 16 vCPUs (AMD EPYC).", "pydefect, finite-size charge corrections, 13 runs: 2 to 3 s each on 4 vCPUs, summing to 30 s.", "Its runs, timed or not, include those on the perfect crystal, and the semilocal search for the defect's structures."]}}